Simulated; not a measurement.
{"formula": "Cs2ZnTiS4", "space_group": "Fddd", "property": "relaxed structure and formation energy", "method": {"name": "r²SCAN+rVV10", "program": "dft"}, "notes": ["A learned potential took the relaxation's first steps, and DFT finished it. No distortion of lower symmetry was looked for, except any that an order of spins or orbitals brings, so the crystal may be unstable against one.", "The hull is built from a list of measured and predicted phases of these elements, in the same method. Most of those were relaxed by a learned potential and then loosely by DFT, which in a few left the potential's cell as it was.", "In our tests the cohesive energies of 22 transition metals missed by 0.4 eV per atom on average, and a compound carries its elements' errors in proportion.", "Our list of phases has no other structure of this formula, so none was compared.", "The gap in r²SCAN+rVV10 is typically 20 to 30% too narrow, by our tests."], "values": {"formation_energy_eV_per_atom": -1.492, "energy_above_hull_meV_per_atom": 0, "cohesive_energy_eV_per_atom": 4.05, "band_gap_eV": 2.67, "gap_is_direct": true, "least_direct_gap_eV": 2.67, "density_g_per_cm3": 3.47, "volume_Å3_per_atom": 30.35, "magnetic_order": "none", "dimensions_of_bonding": 3, "is_polar": false, "nearest_neighbours_Å": {"Ti–S": 2.26, "Zn–S": 2.34, "Cs–S": 3.58}, "neighbours": {"Cs": "8 S at 3.58 to 3.75 Å", "Zn": "4 S at 2.34 Å and 2 Ti at 2.86 Å [ZnS₄ tetrahedron, angles 101 to 114°]", "Ti": "4 S at 2.26 Å and 2 Zn at 2.86 Å [TiS₄ tetrahedron, angles 106 to 112°]", "S": "1 Ti at 2.26 Å, 1 Zn at 2.34 Å (Ti–S–Zn 77°) and 4 Cs at 3.58 to 3.75 Å"}, "lowest_mixture_of_other_formulas": [{"formula": "Cs2TiS3", "space_group": "Cmcm", "share_of_atoms": 0.75, "formation_energy_eV_per_atom": -1.66, "structure_is_from": "the Materials Project"}, {"formula": "ZnS", "space_group": "F-43m", "share_of_atoms": 0.25, "formation_energy_eV_per_atom": -0.973, "structure_is_from": "the Materials Project"}], "energy_above_that_mixture_meV_per_atom": -4}, "structure": {"origin_choice": 2, "cell": {"a": 5.713, "b": 13.824, "c": 24.591}, "sites": [["Cs", "16g", 0.125, 0.125, 0.4478], ["Zn", "8a", 0.125, 0.125, 0.125], ["Ti", "8b", 0.125, 0.125, 0.625], ["S", "32h", 0.1146, 0.2822, 0.9265]], "relaxed_in": "r²SCAN+rVV10", "before_relaxation": {"source": "a calculated one from the Alexandria database", "space_group": "Fddd", "origin_choice": 2, "cell": {"a": 5.758, "b": 14.345, "c": 25.375}, "sites": [["Cs", "16g", 0.125, 0.125, 0.4486], ["Zn", "8a", 0.125, 0.125, 0.125], ["Ti", "8b", 0.125, 0.125, 0.625], ["S", "32h", 0.1126, 0.2842, 0.9251]]}}, "notes_on_the_results": {"notes": ["Through its 4 S, Zn shares edges with 2 Ti. Through its 4 S, Ti shares edges with 2 Zn. That count leaves out Cs.", "The formation energy is relative to bcc Cs, hcp Zn, ω-Ti (lower in r²SCAN+rVV10 than its usual form) and orthorhombic S₈.", "The relaxed crystal is itself among the listed phases, one from Alexandria.", "No moments survive from a start with parallel spins.", "The band gap is direct, at Γ."], "on_the_method": {"known_error": "On compounds with a large volume per atom in our tests, it missed measured formation enthalpies by 0.06 eV per atom and volumes by 1.7% on average. Its competing phases and elements may have used any of our builds. Put on one zero, their energies agreed within 0.13 meV per atom in nine of ten, but about one magnetic run in fifty ended in another state."}}, "run_times": {"relaxation_and_ground_state": ["The learned potential PET-MAD, first guess at the structure, which DFT may not use (16 atoms): 13 s on 4 vCPUs (AMD EPYC).", "r²SCAN+rVV10 single point (16 atoms, 20 k-points, spin-polarised): 22 s on 4 vCPUs (Intel Xeon).", "r²SCAN+rVV10 single point (16 atoms, 80 k-points): 8 s on 16 vCPUs (AMD EPYC).", "r²SCAN+rVV10 relaxation (16 atoms, 20 k-points, 6 steps): 12 s on 16 vCPUs (AMD EPYC).", "r²SCAN+rVV10 single point with band energies (16 atoms, 20 k-points, bands at 63 k-points): 12 s on 16 vCPUs (AMD EPYC).", "r²SCAN+rVV10 single point with band energies (16 atoms, 20 k-points, bands at 5 k-points): 14 s on 4 vCPUs (Intel Xeon).", "Together these used 12 vCPU-minutes."]}}